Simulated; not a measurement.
{"formula": "Nb2Ni2Rh", "space_group": "P4/mbm", "property": "electric field gradients and quadrupole couplings", "method": {"name": "r²SCAN", "program": "our DFT code", "known_error": "In our tests on 74 crystals, 83 quadrupole couplings of various elements lay typically 10% from the measured ones, and within 25% four times in five, though small ones can be far off."}, "notes": ["The gradients are for atoms at rest. Vzz is the tensor's principal value of largest size. A coupling is the size of eQVzz/h, for the isotope's tabulated quadrupole moment Q (Stone, IAEA, INDC(NDS)-0833, 2021).", "The gradient at Ni is less sure than the known error says. In our repeats of gradients over 0.3 × 10²¹ V/m² that passed our other checks, our DFT code's and VASP's sizes differed by over a quarter at 17 of 48 sites of Ni and 12 of 44 of Ir, against 4% of all others."], "caution": "Some of these results are doubtful; see the notes after them.", "values": {"sites": {"Nb": {"Vzz_1e21_V_per_m2": -2.87, "asymmetry": 0.75, "Vzz_axis": "at right angles to c", "isotope": "93Nb", "quadrupole_coupling_size_MHz": 22.2, "highest_NQR_line_MHz": 3.52}, "Ni": {"Vzz_1e21_V_per_m2": 6.29, "asymmetry": 0.45, "isotope": "61Ni", "quadrupole_coupling_size_MHz": 24.7, "highest_NQR_line_MHz": 12.7}, "Rh": {"Vzz_1e21_V_per_m2": 6.88, "asymmetry": 0.0}}}, "structure": {"cell": {"a": 6.704, "c": 3.139}, "sites": [["Nb", "4g", 0.1768, 0.6768, 0], ["Ni", "4h", 0.3747, 0.8747, 0.5], ["Rh", "2b", 0, 0, 0.5]], "relaxed_in": "r²SCAN", "starting_structure": "a calculated one from the Alexandria database"}, "ground_state": {"method": "r²SCAN", "program": "our DFT code", "energy_above_hull_meV_per_atom": 27, "magnetic_order": "none"}, "notes_on_the_results": {"notes": ["By Löwdin's projections, Nb's d orbitals hold 4.36 electrons, and dxy + dx²−y² − (dxz + dyz)/2 − dz² is −0.11, with z along the axis of Vzz. These counts move charge from anions to cations, so they compare only between sites with like neighbours, and to about 0.03 electron. A positive imbalance makes Vzz more positive, but uneven p orbitals, which aren't counted, often outweigh it.", "At Ni and Rh, a coarser mesh of k-points may change the gradient by up to a quarter, or by 0.04 × 10²¹ V/m² where it is small."]}, "run_times": {"this_property": ["Our DFT code, r²SCAN single point with electric field gradients (10 atoms, 2,592 k-points): 29 s on 16 vCPUs (Intel Xeon).", "Our DFT code, r²SCAN single point with electric field gradients (10 atoms, 1,274 k-points): 41 s on 4 vCPUs (Intel Xeon).", "Our DFT code, r²SCAN single point (10 atoms, 648 k-points): 38 s on 4 vCPUs (Intel Xeon).", "Together these used 13 vCPU-minutes."]}}